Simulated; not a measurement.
{"formula": "Mg5Au3In", "space_group": "P6_3/mcm", "property": "Bader charges", "method": {"name": "r²SCAN, with Bader's analysis of the density", "program": "our DFT code", "known_error": "In our tests on over 100 crystals, our DFT code's and VASP's mean charges of an element differed by 0.01 e in the median, and by about 0.3 e at most, in perchlorates, where our DFT code's match a calculation with all the electrons."}, "notes": ["A Bader charge is not an oxidation state: in a salt it's usually smaller, and in an alloy it also counts how the atoms share the space.", "Our own script averages the atoms' charges, and gives any maximum of the density on a bond between two like atoms of a non-metal or metalloid to those atoms.", "Electrons between the atoms, as in an electride, count as an atom's unless the density has a maximum there.", "The values leave out spin–orbit coupling."], "structure": {"cell": {"a": 8.155, "c": 5.927}, "sites": [["Mg", "4d", "1/3", "2/3", 0], ["Mg", "6g", 0.3299, 0, 0.25], ["Au", "6g", 0.6567, 0, 0.25], ["In", "2b", 0, 0, 0]], "relaxed_in": "r²SCAN", "starting_structure": "a calculated one from the Alexandria database"}, "values": {"mean_charges_e": {"Mg": 1.56, "Au": -2.56, "In": -0.1}, "mean_basin_volumes_Å3": {"Mg": 6.4, "Au": 38.6, "In": 23.0}}, "ground_state": {"method": "r²SCAN", "program": "our DFT code", "energy_above_hull_meV_per_atom": 45, "magnetic_order": "none"}, "run_times": {"this_property": ["Our DFT code, r²SCAN single point with Bader charges (18 atoms, 324 k-points): 39 s on 4 vCPUs (Intel Xeon)."]}}